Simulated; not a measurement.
{"formula": "KBaMnO4", "space_group": "Pnma", "property": "lattice thermal conductivity", "of": {"temperature_K": 300}, "method": {"name": "the phonons' Boltzmann equation with three-phonon, four-phonon and isotope scattering but none by spins, and wave-like tunnelling between branches, on forces from r²SCAN+U", "program": "The DFT code, phono3py 4.13 and FourPhonon 1.3, with our own scripts for the force constants", "known_error": "In our test of r²SCAN near 300 K on 7 crystals with such strongly damped phonons, it was typically a factor of 1.4 from the measured value, and mostly too low. None of those was a metal or a magnet, or held hydrogen."}, "notes": ["The crystal is taken as perfectly ordered, and any mixing of its elements on one kind of site, as in a solid solution, would usually lower the conductivity, and greatly if their masses differ widely.", "The conductivity is a mean over directions, for the perfect lattice as it is at 0 K, whether or not that survives to this temperature.", "The force constants were fitted to the forces in 50 randomly displaced supercells, with Born charges found by perturbation theory with PBEsol+U, on the crystal as relaxed in that, with a U of 3.9 eV on Mn.", "The forces are those of the ferromagnetic state that was calculated, at 0 K. Heat that the spins carry is left out, and so is their scattering of phonons. That scattering would lower the lattice's part, above all where the spins are disordered. In our test at 300 K, MnF₂, MnO and MnTe, and NiO and Fe₂O₃ with a U, came out at 0.7 to 1.4 times their measured conductivities, but Cr₂O₃ at 3.4 times.", "The strongest bonds set the cubic forces' share, which says little of a loosely held atom.", "The carriers' medians are weighted by the heat that each mode carries, and that of the free path needn't be the product of the other two. These medians follow whichever modes still carry the heat, so more scattering can raise them.", "Branches are counted from the lowest at each wavevector.", "The phonons' mesh has 175 wavevectors, and a listed mode's share of the heat is that of all its equivalent wavevectors together. The modes nearest Γ also stand for the longer waves that the mesh misses, so their shares, and those of the lowest frequencies, depend on the mesh. The four-phonon rates are sampled at random, so the lifetime and share of a mode that is scattered mostly that way can be far off.", "Tunnelling between branches is in the conductivity, and is left out of the shares of the heat and of the medians.", "An element's sites are numbered in the order in which the structure lists them.", "The heat capacity and the diffusivity too are the vibrations' alone.", "Wavevectors q are in the reciprocal axes of the conventional cell.", "The remaining notes are on the crystal's structure and ground state.", "In our tests on oxides, the gap in r²SCAN with a U missed measured ones by 0.5 eV on average, and was about as often too wide as too narrow.", "r²SCAN+U can choose the wrong magnetic order, or give one to a crystal that really has none."], "caution": "Some of these results are doubtful; see the notes after them.", "values": {"conductivity_W_per_m_K": 0.74, "conductivity_by_axis_W_per_m_K": {"a": 0.77, "b": 0.74, "c": 0.72}, "isotopically_pure_conductivity_W_per_m_K": 0.75, "conductivity_in_100_nm_grains_W_per_m_K": 0.7, "conductivity_by_axis_within_one_100_nm_grain_W_per_m_K": {"a": 0.73, "b": 0.72, "c": 0.66}, "frequency_below_which_heat_is_carried_in_100_nm_grains_cm-1": {"50%": 51, "90%": 342}, "percent_of_heat_by_the_lowest_three_branches_in_100_nm_grains": 48, "lattice_thermal_diffusivity_mm2_per_s": 0.37, "isochoric_heat_capacity_MJ_per_m3_K": 2.02, "heat_carriers": {"median_free_path_nm": 3.6, "median_speed_km_per_s": 2.1, "median_lifetime_ps": 1.9, "percent_of_heat_capacity_that_carries_half_the_heat": 0.95}, "frequency_below_which_heat_is_carried_cm-1": {"50%": 47, "90%": 326}, "percent_of_heat_by_frequency_cm-1": {"0 to 50": 52, "50 to 100": 23, "100 to 150": 9, "150 to 200": 5, "200 to 250": 0, "250 to 300": 0, "300 to 350": 3, "350 to 400": 4, "over 400": 4}, "percent_of_heat_by_branch": {"1": 13, "2": 27, "3": 12, "4": 6, "5": 1, "6": 2, "7 to 84": 38}, "modes_that_carry_the_most_heat": [{"branch": 3, "at": "q = (0, 0, 1/5)", "equivalent_wavevectors": 2, "frequency_cm-1": 30, "speed_km_per_s": 4.3, "lifetime_ps": 8.8, "percent_of_heat": 5.8}, {"branch": 2, "at": "q = (0, 0, 1/5)", "equivalent_wavevectors": 2, "frequency_cm-1": 17, "speed_km_per_s": 2.5, "lifetime_ps": 24, "percent_of_heat": 5.5}, {"branch": 2, "at": "q = (1/5, 0, 0)", "equivalent_wavevectors": 2, "frequency_cm-1": 23, "speed_km_per_s": 2.6, "lifetime_ps": 11, "percent_of_heat": 4.0}, {"branch": 2, "at": "q = (0, 1/7, 1/5)", "equivalent_wavevectors": 4, "frequency_cm-1": 27, "speed_km_per_s": 2.4, "lifetime_ps": 8.2, "percent_of_heat": 3.8}, {"branch": 2, "at": "q = (0, 1/7, 0)", "equivalent_wavevectors": 2, "frequency_cm-1": 21, "speed_km_per_s": 2.6, "lifetime_ps": 9.4, "percent_of_heat": 3.0}, {"branch": 2, "at": "q = (1/5, 0, 1/5)", "equivalent_wavevectors": 4, "frequency_cm-1": 26, "speed_km_per_s": 2.4, "lifetime_ps": 5.5, "percent_of_heat": 2.5}, {"branch": 4, "at": "q = (1/5, 1/7, 0)", "equivalent_wavevectors": 4, "frequency_cm-1": 51, "speed_km_per_s": 3.6, "lifetime_ps": 2.0, "percent_of_heat": 2.1}, {"branch": 2, "at": "q = (1/5, 1/7, 1/5)", "equivalent_wavevectors": 8, "frequency_cm-1": 33, "speed_km_per_s": 2.2, "lifetime_ps": 2.7, "percent_of_heat": 1.9}], "heat_capacity_weighted_anharmonic_linewidth_percent_of_frequency": 7.4, "that_linewidth_without_four_phonon_scattering_percent": 3.8, "cubic_forces_at_classical_thermal_displacements_percent_of_harmonic": 17, "four_phonon_percent_of_heat_carrying_phonons_scattering": 35, "tunnelling_percent_of_conductivity": 45}, "structure": {"cell": {"a": 7.779, "b": 5.802, "c": 10.285}, "sites": [["K", "4c", 0.1584, 0.25, 0.0807], ["Ba", "4c", 0.4906, 0.25, 0.8072], ["Mn", "4c", 0.2327, 0.25, 0.4184], ["O", "4c", 0.0156, 0.25, 0.4189], ["O", "4c", 0.3047, 0.25, 0.5743], ["O", "8d", 0.197, 0.51, 0.8428]], "relaxed_in": "r²SCAN+U (U = 1.7 eV on Mn)", "starting_structure": "a calculated one from the Materials Project"}, "ground_state": {"method": "r²SCAN+U", "program": "dft", "energy_above_hull_meV_per_atom": 0, "magnetic_order": "ferromagnetic", "kind_of_order_is_decided_in_this_method": false}, "notes_on_the_results": {"notes": ["The conductivity would be 46% higher without four-phonon scattering, and unchanged in the relaxation-time approximation.", "Our own correction for the longest sound waves, which phono3py's mesh samples poorly, gives 8% of the conductivity.", "The grains' walls are taken to scatter every phonon. The conductivity in grains includes 0.33 W/(m K) of tunnelling, which was calculated again with the walls' scattering added to the modes' widths. The values by axis within one grain include tunnelling.", "Tunnelling isn't calculated again for the mean values without four-phonon scattering and with one isotope of each element, but is held at 0.33 W/(m K).", "By the fitted force constants, the lowest optical mode at Γ is 37 cm⁻¹, moving the atoms mostly along b, with 45% of its kinetic energy on O (33% on O1 and 11% on O3) and 40% on Ba; and the lowest mode of the waves that double the cell, at q = (0, 0, 1/2), is 24 cm⁻¹, moving the atoms mostly along b, with 42% of its kinetic energy on Ba, 31% on O (14% on O1 and 15% on O3), 16% on Mn and 11% on K. Under 40 cm⁻¹ the fit can be off by tens of cm⁻¹, and can hide a weak instability. A mode can be low because its atoms are heavy, so these shares needn't show which atom is held most loosely.", "At 300 K its phonons are strongly damped. Heat then also shifts their frequencies, which is left out, and can change the value by a third or more.", "A separate calculation of its harmonic spectrum, by frozen waves, found no imaginary mode at its own wavevectors.", "The remaining notes are on the crystal's structure and ground state.", "The magnetic order is undecided, since the lowest states are too close to rank with confidence.", "The gap depends on the order: in r²SCAN+U and on the same k-points, another state, with opposed spins and no net moment, has a gap that is 0.11 eV wider."]}, "run_times": {"this_property": ["Drawing of randomly displaced supercells: 2 s on 4 vCPUs (AMD EPYC).", "r²SCAN+U single point, 54 runs (spin-polarised): from 15 s (84 atoms, 2 k-points) to 2.2 min (140 atoms, 6 k-points) on 16 vCPUs, summing to 45 min.", "PBEsol+U single point, 2 runs (28 atoms, 24 k-points, spin-polarised): 28 to 31 s each on 4 vCPUs (AMD EPYC).", "PBEsol+U single point (28 atoms, 90 k-points, spin-polarised): 18 s on 16 vCPUs (AMD EPYC).", "PBEsol+U search for the lowest filling of the orbitals (28 atoms, 8 k-points, spin-polarised, light settings): 81 s on 4 vCPUs (AMD EPYC).", "PBEsol+U relaxation (28 atoms, 24 k-points, spin-polarised, 6 steps): 19 s on 16 vCPUs (AMD EPYC).", "PBEsol+U single point with band energies, 3 runs (28 atoms, 90 k-points, spin-polarised): from 17 s (bands at 7 k-points) to 39 s (bands at 58 k-points) on 16 vCPUs (AMD EPYC), summing to 81 s.", "PBEsol+U DFPT permittivity and Born charges with their ground state (28 atoms, 36 k-points, further k-points of its own for the field's response, spin-polarised): 57 s on 16 vCPUs (AMD EPYC).", "phono3py and FourPhonon, phonon Boltzmann transport with three-phonon scattering and randomly sampled four-phonon processes, after a fit of force constants to given forces (28 atoms, 175 three-phonon q-points): 5.1 min on 16 vCPUs (AMD EPYC).", "Together these used 14 vCPU-hours."]}}